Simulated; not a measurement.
{"title": "Selective deposition: HfI₄ [hafnium tetraiodide] on a layer of the inhibitor Si(nPr)(OMe)₃ [trimethoxy(propyl)silane] on amorphous SiO₂ with 4.1 OH per nm²", "layer": {"each_molecule_binds_by": "Si(nPr)(OMe)₃ + H* → SiC₅H₁₃O₂* + CH₄O", "molecules_in_the_full_cell": 4, "molecules_per_nm2": 2.8, "note": "The layer is taken as given here, whether or not it would form and last at a process's temperature."}, "notation": "A star marks what is bound to the surface, and an inhibitor's group is written as its formula in square brackets.", "series": [{"series": "Selective deposition: HfI₄ [hafnium tetraiodide] on a layer of Si(nPr)(OMe)₃ [trimethoxy(propyl)silane] on each surface", "what_changes": "the surface"}, {"series": "Selective deposition: each precursor on a layer of Si(nPr)(OMe)₃ [trimethoxy(propyl)silane] on amorphous SiO₂ with 4.1 OH per nm²", "what_changes": "the precursor"}, {"series": "Selective deposition: HfI₄ [hafnium tetraiodide] on a layer of each inhibitor on amorphous SiO₂ with 4.1 OH per nm²", "what_changes": "the inhibitor"}], "method": {"slab": "The slab was cut from a glass that the learned potential PET-MAD-S 1.6 quenched from the melt, and that r²SCAN+rVV10 relaxed to zero stress. Its lower part is held, and the cut bonds there are capped with H or OH. That potential chose which silanols to condense, and annealed the top, and r²SCAN+rVV10 then chose among several forms. Learned potentials proposed the layer's packing. For this record DFT relaxed all but the 34 held atoms of the slab's 181 (Si₃₃C₂₀H₆₀O₆₈), in a periodic cell of 12.05 by 12.04 Å at 91° (1.45 nm²) that is 32.5 Å high. Those atoms and that height are the full layer's.", "dft": "Plane-wave PAW DFT, with a cutoff of 540 eV (around which the plane waves fade out), the Γ point alone, Gaussian smearing of 0.01 eV and a dipole correction. Each gas is one molecule in a box, at the same cutoff. Structures were converged on r²SCAN+rVV10's own forces, to 0.05 eV/Å, or at worst 0.1, unless a doubt says otherwise, by our optimiser, in which a learned potential only chooses the next point. Each energy is then a single point with a search for lower electronic states, magnetic ones included. The values in HSE06-D3(BJ), optB88-vdW, rev-vdW-DF2 and ωB97M-V are such single points on r²SCAN+rVV10's structures, and not those methods' own minima or saddles.", "search": "The structures were proposed by the potential PET-MAD (PET-MAD-S 1.6, learned from r²SCAN without spin), with D3(BJ) added. For binding, the whole precursor was dropped on the layer from up to 32 starts, and the lowest were briefly annealed with the layer. A reaction's own start counts as bound too, unless the potential's way in to it has a hump that would hinder it. A lower start behind such a hump is noted, or listed as a reaction if it binds by over 1.8 eV. Each search's energies count from the lowest, in DFT, of a few forms of the layer alone, among them any lower one that it had itself made. These reactions were searched, unless a note says otherwise: the sort that is fastest on the clean face and up to two others, at the roomiest places that the layer leaves, and the likeliest of a few sorts of attack on the inhibitor. For each, the precursor was lowered into the layer from up to 32 starts, held with its bonds half made, and annealed. The lowest structures were climbed to saddles, or scanned along those bonds. Where the top was low, the precursor was also drawn back out by stages, to look for a higher point on its way in. DFT then converged the best path's top and its products, but didn't follow the path between them. A saddle has a negative curvature in DFT along the reacting bonds, and may have soft unstable motions besides. Where none was reached, the top is a structure that springs held, without the springs' energy, which can lie above or below the true saddle. Where the way in has a top too, the values are for the one whose free energy at 500 K is estimated to be higher, and each rate takes whichever is higher by its own method and temperature. A second learned potential also annealed some of the best structures, and its structure is used where DFT found that clearly lower. A lower pose or path, or another reaction altogether, may exist.", "states": "All of these are r²SCAN+rVV10's, unless a key names another method. An atom's number is its place in the cell, and a bonded neighbour is any atom within about 1.3 times the sum of the covalent radii, which at a saddle can be a mere contact. Energies count from the surface before the step, with any arriving gas far away. A slab's gap and edges are those of the whole thin slab at its k-points, surface states and underside included, so they aren't the material's own. The dipole is the whole cell's, and is positive where its positive end is on top. The room above a site is the mean distance to the inhibitors' nearest heavy atom from points 1.5, 3 and 4.5 Å above it, each counted up to 6 Å. Positions are those of the precursor and the atoms that hold it, with the vacuum along +z.", "rates": "Rates are by transition-state theory, from each named method's energies on r²SCAN+rVV10's structures, with a value for each temperature. The spread is the range of the methods' logarithms. rev-vdW-DF2 and optB88-vdW are close kin, so their agreement shows little. Gases are ideal, with their translation, rigid rotation, symmetry number and spin. Calculated vibrations are r²SCAN+rVV10's harmonic ones, of the whole molecule and of the surface's light atoms that it engages. A small imaginary one counts as real, and any under 50 cm⁻¹ is raised to that. Vibrations from the clean face are r²SCAN+rVV10's harmonic ones for the same sort of state without the inhibitor, so they leave out any entropy that crowding takes. Estimated vibrations come from a rule of ours, which turns a gas's rigid motions into soft vibrations and is fitted to calculated ones, so their prefactors are only typical ones. On 919 calculated states, most of them outside that fit, it misses the free energy's thermal part by 12% on average (about 13-fold in a rate at 280 °C), and by far more with bulky ligands, so it's shifted to match a like calculated state where there is one. Every site is taken to cover 0.2 nm², to match the calculated one, to ignore its neighbours and to trap each molecule that strikes it while it's empty. Desorption follows from that by detailed balance. “At once” marks a constant over kT/h, about 10¹³ s⁻¹, where this theory fails and no spread is given. A reaction's rate is how fast an unreacted site is converted for good, if that were its only reaction. A product can fall back until its by-product leaves, or until a further step uses it up, which is assumed to take a second. Only the time that a site spends unreacted is counted, so a rate can exceed that step's. The rate includes the wait for a molecule, so it can't exceed the collisions, and methods that all reach that limit may still differ on the barrier. Tunnelling, other conformers and a weakly bound molecule's free gliding are left out, so the spread isn't the whole error. These are single steps on an ideal face, and not rates of growth."}, "known_errors": ["This method's transition states missed our check against measurements: r²SCAN+rVV10 put 18 of 19, mostly of small molecules on silicon and metals, lower against the gas than experiments do, and was off by 0.38 eV on average (76% of their mean size, or 3.7 decades in a rate at 250 °C), and rev-vdW-DF2 by 0.30 eV (59%). A second check judged r²SCAN+rVV10's mean errors by pass marks that we fixed beforehand. Its measurements are mostly of small molecules, and its desorptions mostly of weakly bound ones, near 200 K. The 55 free-energy barriers to desorption from metals were 22% off, mostly too high, which passes, but is no better than guessing one value for all (rev-vdW-DF2 was 30% off, mostly too low, and misses). Without Au and Ag r²SCAN+rVV10's error is 32%, which would miss. The 31 on bare oxides and graphite were 18% off, which passes (rev-vdW-DF2 was 29% off, and misses). The 20 prefactors of desorption were 1.5 decades off, mostly too high, which only just passes, but is no better than guessing one value for all. The 16 free-energy barriers to a first reaction on metals were 26% off, mostly too low, which misses (rev-vdW-DF2 was 26% off, mostly too low, and misses). The 14 free-energy barriers to a layer's decomposition on metals were 51% off, mostly too high, which misses, and is no better than guessing one value for all (rev-vdW-DF2 was 50% off, and misses). The worst was four times too high, in a perfect layer that left its fragments no free site, and 3 more layers gave no value. The 10 chances that a precursor reacts at a collision were 4.2 decades off, too high in 8, which misses, and is no better than guessing one value for all (rev-vdW-DF2 was 4.0 decades off, too high in 8, and misses). About half of those references are our estimates from the dose that saturates a face, whereas the calculation is for its best site. The 12 chances that H₂ or CH₄ reacts at a collision with a metal were 1.6 decades off, too high in 12, which passes (rev-vdW-DF2 was 1.0 decades off, too high in 10, and passes). The 43 full layers' densities were 27% off, which misses. On metals the outcome was right for 42 of 43 molecules that react on heating, and 18 of 27 that leave whole, which misses. Another 5 of its slowest cases hadn't ended. No rate was checked for a precursor of Mo, Ru or Hf, on a native oxide, or for any precursor on a layer.", "The layer is one packing in a small periodic cell, on an ideal slab, and a missing molecule repeats in every cell. A real layer has a range of gaps, and boundaries and dirt, and can spread aside to make room. A co-reactant can also change it, as by hydrolysing a silane's remaining ligands. So these numbers don't say whether a real film grows. No barrier in a layer has been checked against a measurement.", "Forty cases on layers were searched again, from another seed and with twice the effort. In r²SCAN+rVV10, 76 bound states moved by 0.06 eV on average (5% of the binding), and three were lower by 0.2 to 0.9 eV. 126 reactions' tops moved by 0.15 eV (13% of their mean distance from the gas's level): 12 were lower by 0.2 to 1.3 eV, and 14 higher by 0.2 to 1.0. So the fastest rate at 250 °C moved over a hundredfold on 17 of 75 faces. Both searches share their potentials and their rules for sites, and can miss the same path.", "Outside the rates, energies are electronic ones, extrapolated to no smearing, with no zero-point, thermal or entropy terms and no spin–orbit coupling. They hold for this slab and coverage, and the slab's size wasn't varied for this case.", "These are calculated steps on ideal slabs, and no forecast of whether or where a film grows, even where the methods agree. A rule that we built on such steps called 22 of 50 published cases of selective deposition rightly (44%), where always saying “no selectivity” gets 25.", "The SiO₂ slab isn't in its lowest form. The values here count from the slab as it was prepared, unless they say otherwise."], "doubts": ["This is one patch of 1.5 nm² of one glass, whose sites differ from each other and from other patches'. It has strained small rings, and hollows about 5 Å deep."], "on_the_full_layer": {"the_layer_alone": {"room_above_the_roomiest_site_Å": 2.5, "gap_eV": {"r²SCAN+rVV10": 5.31, "HSE06-D3(BJ)": 6.31}, "band_edges_from_the_vacuum_eV": {"r²SCAN+rVV10": {"highest_filled": -6.47, "lowest_empty": -1.16}, "HSE06-D3(BJ)": {"highest_filled": -7.2, "lowest_empty": -0.89}}, "dipole_e_Å": 0.1}, "binding": {"value": {"quantity": "adsorption energy of the whole precursor, which is negative where it binds", "eV": {"r²SCAN+rVV10": -0.51, "HSE06-D3(BJ)": -0.68, "optB88-vdW": -0.67, "rev-vdW-DF2": -0.45, "ωB97M-V": -0.61}, "agreement": "The slab's 5 methods with dispersion agree on the sign, and span 0.23 eV, or 45% of r²SCAN+rVV10's value."}, "held_by": "no bond or hydrogen bond, going by distances", "shortest_distances_Å": {"its I to an inhibitor's H": 3.15}, "height_of_its_Hf_above_the_undisturbed_layer's_highest_heavy_atom_Å": 2.7, "bader_charge_of_the_bound_molecule_e": 0.05}, "reactions": [{"sort": "exchange of its I with the face's O–H", "equation": "O–H* + HfI₄ → O–HfI₃* + HI"}, {"sort": "an attack across the Si–O bond that anchors the inhibitor", "equation": "O–[C₅H₁₃O₂Si]* + HfI₄ → O–HfI₃* + [C₅H₁₃O₂Si]I"}], "rates": {"celsius": [150, 250, 350], "gas_pressure_Pa": 10, "log10_collisions_with_a_site_per_second": [4.0, 3.9, 3.9], "the_whole_molecule": {"vibrations": "estimated", "entropy_of_adsorption_J_per_mol_K_at_250_C_and_1_bar": -193, "desorption": {"log10_rate_constant_per_second": {"r²SCAN+rVV10": ["at once", "at once", "at once"], "rev-vdW-DF2": ["at once", "at once", "at once"], "optB88-vdW": [11.1, 12.4, "at once"], "HSE06-D3(BJ)": [11.0, 12.3, "at once"], "ωB97M-V": [11.8, 13.0, "at once"]}}, "log10_share_of_sites_taken_if_it_did_not_react": {"r²SCAN+rVV10": [-9.1, -10.0, -10.7], "rev-vdW-DF2": [-9.7, -10.6, -11.1], "optB88-vdW": [-7.1, -8.5, -9.3], "HSE06-D3(BJ)": [-7.0, -8.4, -9.3], "ωB97M-V": [-7.9, -9.1, -9.8], "spread": [2.7, 2.2, 1.8]}}, "reactions": [{"equation": "O–H* + HfI₄ → O–HfI₃* + HI"}, {"equation": "O–[C₅H₁₃O₂Si]* + HfI₄ → O–HfI₃* + [C₅H₁₃O₂Si]I, where the inhibitor's group is in square brackets", "vibrations": "estimated", "over_its_transition_state_from_the_bound_molecule": {"log10_prefactor_per_second_at_250_C": 13.0, "log10_rate_constant_per_second": {"r²SCAN+rVV10": [-20.9, -14.4, -10.0], "rev-vdW-DF2": [-23.5, -16.5, -11.8], "optB88-vdW": [-23.1, -16.2, -11.6], "HSE06-D3(BJ)": [-19.7, -13.5, -9.2], "ωB97M-V": [-16.0, -10.5, -6.7], "spread": [7.5, 6.0, 5.1]}}, "log10_rate_per_site_per_second_if_it_were_the_only_reaction": {"r²SCAN+rVV10": [-30.0, -24.5, -20.7], "rev-vdW-DF2": [-33.2, -27.1, -22.9], "optB88-vdW": [-30.3, -24.7, -20.9], "HSE06-D3(BJ)": [-26.7, -21.8, -18.5], "ωB97M-V": [-23.9, -19.5, -16.6], "spread": [9.3, 7.6, 6.3]}}]}}, "on_the_layer_with_one_molecule_missing": {"the_layer_alone": {"room_above_the_roomiest_site_Å": 3.2, "gap_eV": {"r²SCAN+rVV10": 5.48, "HSE06-D3(BJ)": 6.57}, "band_edges_from_the_vacuum_eV": {"r²SCAN+rVV10": {"highest_filled": -6.61, "lowest_empty": -1.13}, "HSE06-D3(BJ)": {"highest_filled": -7.44, "lowest_empty": -0.87}}, "dipole_e_Å": 0.13}, "binding": {"value": {"quantity": "adsorption energy of the whole precursor, which is negative where it binds", "eV": {"r²SCAN+rVV10": -1.39, "HSE06-D3(BJ)": -1.55, "optB88-vdW": -1.41, "rev-vdW-DF2": -1.1, "ωB97M-V": -1.67}, "agreement": "The slab's 5 methods with dispersion agree on the sign, and span 0.57 eV, or 41% of r²SCAN+rVV10's value."}, "held_by": "bonding of its Hf to an inhibitor's O", "shortest_distances_Å": {"its Hf to an inhibitor's O": 2.31}, "height_of_its_Hf_above_the_undisturbed_layer's_highest_heavy_atom_Å": 0.1, "bader_charge_of_the_bound_molecule_e": -0.01}, "reactions": [{"sort": "exchange of its I with the face's O–H", "equation": "O–H* + HfI₄ → O–HfI₃* + HI", "outcome": "DFT converged a saddle, which in the learned potential leads from the whole precursor to the products. On the way in between the inhibitors, the potential found no hump that lay above both its own top of the reaction and a level 1.1 eV under the gas.", "values": [{"quantity": "energy of the saddle, from the layer and the gas apart", "eV": {"r²SCAN+rVV10": -0.7, "HSE06-D3(BJ)": -1.08, "optB88-vdW": -0.82, "rev-vdW-DF2": -0.45, "ωB97M-V": -0.92}, "agreement": "The slab's 5 methods with dispersion agree on the sign, and span 0.63 eV, or 90% of r²SCAN+rVV10's value."}, {"quantity": "barrier, from the bound precursor to the saddle", "eV": {"r²SCAN+rVV10": 0.68, "HSE06-D3(BJ)": 0.47, "optB88-vdW": 0.6, "rev-vdW-DF2": 0.65, "ωB97M-V": 0.75}, "agreement": "The slab's 5 methods with dispersion span 0.28 eV, or 41% of r²SCAN+rVV10's value."}, {"quantity": "that top less the same reaction's on the clean face, each from its own reactants apart, in its own cell and at its own best site, which needn't be the same one", "eV": {"r²SCAN+rVV10": 0.11, "HSE06-D3(BJ)": -0.14, "optB88-vdW": 0.05, "rev-vdW-DF2": 0.14, "ωB97M-V": -0.09}, "agreement": "The slab's 5 methods with dispersion disagree on the sign, and span 0.28 eV, or 255% of r²SCAN+rVV10's value."}, {"quantity": "reaction energy with all the products on the surface, from the layer and the gas apart", "eV": {"r²SCAN+rVV10": -1.06, "HSE06-D3(BJ)": -1.46, "optB88-vdW": -1.21, "rev-vdW-DF2": -0.82, "ωB97M-V": -1.37}, "agreement": "The slab's 5 methods with dispersion agree on the sign, and span 0.64 eV, or 60% of r²SCAN+rVV10's value."}, {"quantity": "reaction energy with its last product in the gas, from the layer and the gas apart", "eV": {"r²SCAN+rVV10": -0.77, "HSE06-D3(BJ)": -1.03, "optB88-vdW": -0.82, "rev-vdW-DF2": -0.53, "ωB97M-V": -1.1}, "agreement": "The slab's 5 methods with dispersion agree on the sign, and span 0.57 eV, or 74% of r²SCAN+rVV10's value."}], "states": [{"state": "the reaction's top", "energy_eV": -0.7, "lengths_Å": {"H97–I165": 1.77, "Hf162–O96": 2.01, "O96–H97": 1.36, "Hf162–I165": 3.41}, "height_of_its_Hf_above_the_undisturbed_layer's_highest_heavy_atom_Å": -3.2, "bonded_neighbours_Å": {"O96": "Si74 1.62, Hf162 2.01", "H97": "I165 1.77", "Hf162": "O96 2.01, O92 2.32, I163 2.72, I164 2.73, I166 2.74, I165 3.41", "I165": "H97 1.77, Hf162 3.41"}, "bader_charges_e": {"O96": -1.46, "H97": 0.31, "Hf162": 2.29, "I165": -0.33}, "gap_eV": {"r²SCAN+rVV10": 3.28, "HSE06-D3(BJ)": 3.99}, "dipole_e_Å": -0.48}, {"state": "the products on the surface", "energy_eV": -1.06, "lengths_Å": {"H97–I165": 1.64, "Hf162–O96": 1.9, "O96–H97": 3.3, "Hf162–I165": 4.44}, "height_of_its_Hf_above_the_undisturbed_layer's_highest_heavy_atom_Å": -3.4, "bonded_neighbours_Å": {"O96": "Si74 1.61, Hf162 1.90", "H97": "I165 1.64", "Hf162": "O96 1.90, O92 2.26, I163 2.71, I166 2.75, I164 2.78", "I165": "H97 1.64"}, "bader_charges_e": {"O96": -1.45, "H97": -0.01, "Hf162": 2.32, "I165": -0.03}, "gap_eV": {"r²SCAN+rVV10": 3.51, "HSE06-D3(BJ)": 4.21}, "dipole_e_Å": -0.46}, {"state": "the surface without what leaves", "energy_eV": -0.77, "lengths_Å": {"Hf162–O96": 1.91}, "height_of_its_Hf_above_the_undisturbed_layer's_highest_heavy_atom_Å": -3.4, "bonded_neighbours_Å": {"O96": "Si74 1.61, Hf162 1.91", "Hf162": "O96 1.91, O92 2.29, I163 2.71, I164 2.75, I166 2.76"}, "bader_charges_e": {"O96": -1.45, "Hf162": 2.31}, "gap_eV": {"r²SCAN+rVV10": 3.53, "HSE06-D3(BJ)": 4.24}, "dipole_e_Å": -0.31}], "positions_Å": {"the reaction's top": "Si74 7.39 1.91 14.77; O92 7.50 5.75 15.84; O96 7.35 2.89 16.06; H97 8.11 2.62 17.16; Hf162 6.14 4.23 16.95; I163 4.47 4.79 14.88; I164 4.43 2.45 18.10; I165 8.58 2.79 18.86; I166 6.16 6.06 19.00"}}, {"sort": "an attack across the Si–O bond that anchors the inhibitor", "equation": "O–[C₅H₁₃O₂Si]* + HfI₄ → O–HfI₃* + [C₅H₁₃O₂Si]I", "outcome": "DFT converged a saddle, which in the learned potential leads from the whole precursor to the products. On the way in between the inhibitors, the potential found no hump that lay above both its own top of the reaction and a level 1.1 eV under the gas.", "values": [{"quantity": "energy of the saddle, from the layer and the gas apart", "eV": {"r²SCAN+rVV10": 0.82, "HSE06-D3(BJ)": 0.63, "optB88-vdW": 0.65, "rev-vdW-DF2": 0.98, "ωB97M-V": 0.49}, "agreement": "The slab's 5 methods with dispersion agree on the sign, and span 0.49 eV, or 60% of r²SCAN+rVV10's value."}, {"quantity": "barrier, from the bound precursor to the saddle", "eV": {"r²SCAN+rVV10": 2.21, "HSE06-D3(BJ)": 2.17, "optB88-vdW": 2.06, "rev-vdW-DF2": 2.08, "ωB97M-V": 2.15}, "agreement": "The slab's 5 methods with dispersion span 0.15 eV, or 7% of r²SCAN+rVV10's value."}, {"quantity": "reaction energy with all the products on the surface, from the layer and the gas apart", "eV": {"r²SCAN+rVV10": -0.34, "HSE06-D3(BJ)": -0.54, "optB88-vdW": -0.48, "rev-vdW-DF2": -0.08, "ωB97M-V": -0.73}, "agreement": "The slab's 5 methods with dispersion agree on the sign, and span 0.65 eV, or 191% of r²SCAN+rVV10's value."}, {"quantity": "reaction energy with its last product in the gas, from the layer and the gas apart", "eV": {"r²SCAN+rVV10": 0.51, "HSE06-D3(BJ)": 0.27, "optB88-vdW": 0.56, "rev-vdW-DF2": 0.46, "ωB97M-V": 0.48}, "agreement": "The slab's 5 methods with dispersion agree on the sign, and span 0.29 eV, or 57% of r²SCAN+rVV10's value."}], "states": [{"state": "the reaction's top", "energy_eV": 0.82, "lengths_Å": {"Si141–I163": 2.6, "Hf162–O98": 2.5, "Si141–O98": 1.96, "Hf162–I163": 4.52}, "height_of_its_Hf_above_the_undisturbed_layer's_highest_heavy_atom_Å": -1.2, "bonded_neighbours_Å": {"O98": "Si79 1.62, Si141 1.96, Hf162 2.50", "Si141": "O153 1.71, O158 1.73, O98 1.96, C144 1.87, I163 2.60, Hf162 2.88", "Hf162": "O153 2.21, O158 2.22, O98 2.50, I165 2.69, I164 2.70, I166 2.72, Si141 2.88", "I163": "Si141 2.60"}, "bader_charges_e": {"O98": -1.62, "Si141": 2.92, "Hf162": 2.28, "I163": -0.57}, "gap_eV": {"r²SCAN+rVV10": 3.0, "HSE06-D3(BJ)": 3.75}, "dipole_e_Å": -0.8}, {"state": "the products on the surface", "energy_eV": -0.34, "lengths_Å": {"Si141–I163": 2.42, "Hf162–O98": 1.98, "Si141–O98": 3.44, "Hf162–I163": 4.91}, "height_of_its_Hf_above_the_undisturbed_layer's_highest_heavy_atom_Å": -1.8, "bonded_neighbours_Å": {"O98": "Si79 1.60, Hf162 1.98", "Si141": "O158 1.68, O153 1.68, C144 1.84, I163 2.42", "Hf162": "O98 1.98, O158 2.28, O153 2.35, I164 2.71, I166 2.73, I165 2.83", "I163": "Si141 2.42"}, "bader_charges_e": {"O98": -1.51, "Si141": 2.93, "Hf162": 2.37, "I163": -0.56}, "gap_eV": {"r²SCAN+rVV10": 3.28, "HSE06-D3(BJ)": 4.01}, "dipole_e_Å": -0.93}, {"state": "the surface without what leaves", "energy_eV": 0.51, "lengths_Å": {"Hf162–O98": 1.91}, "height_of_its_Hf_above_the_undisturbed_layer's_highest_heavy_atom_Å": -2.1, "bonded_neighbours_Å": {"O98": "Si79 1.62, Hf162 1.91", "Hf162": "O98 1.91, I164 2.67, I166 2.68, I165 2.68"}, "bader_charges_e": {"O98": -1.46, "Hf162": 2.2}, "gap_eV": {"r²SCAN+rVV10": 3.98, "HSE06-D3(BJ)": 4.67}, "dipole_e_Å": -0.44}]}], "rates": {"celsius": [150, 250, 350], "gas_pressure_Pa": 10, "log10_collisions_with_a_site_per_second": [4.0, 3.9, 3.9], "the_whole_molecule": {"vibrations": "estimated", "entropy_of_adsorption_J_per_mol_K_at_250_C_and_1_bar": -199, "desorption": {"log10_prefactor_per_second_at_250_C": 18.1, "arrhenius_activation_energy_eV_at_250_C": {"r²SCAN+rVV10": 1.44, "rev-vdW-DF2": 1.15, "optB88-vdW": 1.46, "HSE06-D3(BJ)": 1.59, "ωB97M-V": 1.72}, "log10_rate_constant_per_second": {"r²SCAN+rVV10": [1.0, 4.3, 6.5], "rev-vdW-DF2": [4.4, 7.1, 8.8], "optB88-vdW": [0.6, 4.0, 6.2], "HSE06-D3(BJ)": [-0.9, 2.7, 5.2], "ωB97M-V": [-2.4, 1.6, 4.2], "spread": [6.8, 5.5, 4.6]}}, "log10_share_of_sites_taken_if_it_did_not_react": {"r²SCAN+rVV10": [0.0, -0.5, -2.6], "rev-vdW-DF2": [-0.6, -3.1, -4.9], "optB88-vdW": [0.0, -0.3, -2.3], "HSE06-D3(BJ)": [0.0, 0.0, -1.3], "ωB97M-V": [0.0, 0.0, -0.5], "spread": [0.6, 3.1, 4.4]}}, "reactions": [{"equation": "O–H* + HfI₄ → O–HfI₃* + HI", "vibrations": "calculated and from the clean face and estimated", "over_its_transition_state_from_the_bound_molecule": {"log10_prefactor_per_second_at_250_C": 13.1, "arrhenius_activation_energy_eV_at_250_C": {"r²SCAN+rVV10": 0.67, "rev-vdW-DF2": 0.64, "optB88-vdW": 0.59, "HSE06-D3(BJ)": 0.46, "ωB97M-V": 0.74}, "log10_rate_constant_per_second": {"r²SCAN+rVV10": [5.1, 6.6, 7.7], "rev-vdW-DF2": [5.5, 7.0, 8.0], "optB88-vdW": [6.1, 7.5, 8.4], "HSE06-D3(BJ)": [7.7, 8.7, 9.4], "ωB97M-V": [4.3, 6.0, 7.1], "spread": [3.4, 2.7, 2.3]}}, "log10_reverse_rate_constant_per_second": {"r²SCAN+rVV10": [8.4, 9.0, 9.5], "rev-vdW-DF2": [8.2, 8.9, 9.4], "optB88-vdW": [8.0, 8.8, 9.3], "HSE06-D3(BJ)": [8.0, 8.8, 9.3], "ωB97M-V": [7.2, 8.1, 8.7], "spread": [1.2, 0.9, 0.8]}, "desorption_of_its_by_product": {"log10_rate_constant_per_second": {"r²SCAN+rVV10": [12.6, "at once", "at once"], "rev-vdW-DF2": [12.7, "at once", "at once"], "optB88-vdW": [11.5, 12.2, 12.7], "HSE06-D3(BJ)": [10.9, 11.8, 12.3], "ωB97M-V": [12.8, "at once", "at once"], "spread": [1.9, null, null]}}, "log10_chance_that_a_colliding_molecule_reacts_before_it_leaves": {"r²SCAN+rVV10": [0.0, 0.0, 0.0], "rev-vdW-DF2": [0.0, -0.4, -0.9], "optB88-vdW": [0.0, 0.0, 0.0], "HSE06-D3(BJ)": [0.0, 0.0, 0.0], "ωB97M-V": [0.0, 0.0, 0.0], "spread": [0.0, 0.4, 0.9]}, "log10_rate_per_site_per_second_if_it_were_the_only_reaction": {"r²SCAN+rVV10": [4.0, 3.9, 3.9], "rev-vdW-DF2": [3.9, 3.6, 3.0], "optB88-vdW": [4.0, 3.9, 3.9], "HSE06-D3(BJ)": [4.0, 3.9, 3.9], "ωB97M-V": [3.8, 3.9, 3.9], "spread": [0.2, 0.3, 0.9]}}, {"equation": "O–[C₅H₁₃O₂Si]* + HfI₄ → O–HfI₃* + [C₅H₁₃O₂Si]I, where the inhibitor's group is in square brackets", "vibrations": "estimated", "over_its_transition_state_from_the_bound_molecule": {"log10_prefactor_per_second_at_250_C": 13.1, "log10_rate_constant_per_second": {"r²SCAN+rVV10": [-13.7, -8.6, -5.1], "rev-vdW-DF2": [-12.1, -7.3, -4.0], "optB88-vdW": [-12.0, -7.2, -3.9], "HSE06-D3(BJ)": [-13.3, -8.3, -4.8], "ωB97M-V": [-13.0, -8.0, -4.6], "spread": [1.7, 1.4, 1.2]}}, "log10_rate_per_site_per_second_if_it_were_the_only_reaction": {"r²SCAN+rVV10": [-13.7, -9.1, -7.7], "rev-vdW-DF2": [-12.7, -10.4, -8.9], "optB88-vdW": [-12.0, -7.5, -6.3], "HSE06-D3(BJ)": [-13.3, -8.3, -6.1], "ωB97M-V": [-13.0, -8.0, -5.1], "spread": [1.7, 2.9, 3.8]}}]}}, "run_times": ["annealing of the layer with the learned potential PET-MAD and D3(BJ), 2 runs (161 to 181 atoms): 995 to 1,397 s each on 16 vCPUs (AMD EPYC, Intel Xeon).", "search for the precursor's poses on the layer with the learned potential PET-MAD and D3(BJ), 2 runs (166 to 186 atoms): 614 to 771 s each on 16 vCPUs (Intel Xeon).", "search for the precursor's reaction in the layer with the learned potential PET-MAD and D3(BJ), 4 runs (166 to 186 atoms): 2,854 to 3,758 s each on 16 vCPUs (Intel Xeon).", "r²SCAN+rVV10 relaxation of a molecule in the DFT code, with the learned potential PET-MAD choosing the steps, 4 runs (2 to 22 atoms): 14 to 192 s each on 8 vCPUs (AMD EPYC, Intel Xeon).", "r²SCAN+rVV10 single point of a molecule in the DFT code, with a search for lower electronic states, 4 runs (2 to 22 atoms): 31 to 155 s each on 8 vCPUs (AMD EPYC, Intel Xeon).", "r²SCAN+rVV10 relaxation, with the learned potential PET-MAD choosing the steps, 21 runs (144 to 186 atoms): 30 to 245 s each on 16 vCPUs (AMD EPYC, Intel Xeon).", "anneals by molecular dynamics, and relaxations with a learned potential, and not DFT, 6 runs (166 to 186 atoms): 130 to 197 s each on one shared H100.", "r²SCAN+rVV10 single point, with a search for lower electronic states, 15 runs (144 to 186 atoms): 89 to 603 s each on 16 vCPUs (AMD EPYC, Intel Xeon).", "r²SCAN+rVV10 search for a saddle in the DFT code, with the learned potential PET-MAD choosing the steps, 7 runs (166 to 186 atoms): 82 to 512 s each on 16 vCPUs (AMD EPYC, Intel Xeon).", "rev-vdW-DF2 single point, with a search for lower electronic states, 2 runs (161 to 181 atoms): 65 to 67 s each on 16 vCPUs (AMD EPYC).", "optB88-vdW single point, with a search for lower electronic states, 2 runs (161 to 181 atoms): 68 to 74 s each on 16 vCPUs (AMD EPYC).", "HSE06-D3(BJ) single point, with a search for lower electronic states, 2 runs (161 to 181 atoms): 14 to 16 s each on one H200.", "ωB97M-V single point, with a search for lower electronic states (181 atoms): 31 s on one H100.", "rev-vdW-DF2 single point of a molecule in the DFT code, with a search for lower electronic states, 4 runs (2 to 22 atoms): 19 to 90 s each on 8 vCPUs (AMD EPYC, Intel Xeon).", "optB88-vdW single point of a molecule in the DFT code, with a search for lower electronic states, 4 runs (2 to 22 atoms): 20 to 90 s each on 8 vCPUs (AMD EPYC, Intel Xeon).", "HSE06-D3(BJ) single point of a molecule in the DFT code, with a search for lower electronic states (5 atoms): 12 s on one H200.", "ωB97M-V single point of a molecule in the DFT code, with a search for lower electronic states (5 atoms): 14 s on one H200.", "HSE06-D3(BJ) single point of a molecule in the DFT code, with a search for lower electronic states (2 atoms): 22 s on 8 vCPUs (AMD EPYC).", "ωB97M-V single point of a molecule in the DFT code, with a search for lower electronic states (2 atoms): 65 s on 8 vCPUs (AMD EPYC).", "HSE06-D3(BJ) single point of a molecule in the DFT code, with a search for lower electronic states, 2 runs (22 atoms): 36 to 51 s each on 16 vCPUs (AMD EPYC).", "ωB97M-V single point of a molecule in the DFT code, with a search for lower electronic states, 2 runs (22 atoms): 79 to 83 s each on 16 vCPUs (AMD EPYC).", "rev-vdW-DF2 single points on 6 structures in the DFT code, with a search for lower electronic states (186 atoms): 1,157 s on 16 vCPUs (Intel Xeon).", "optB88-vdW single points on 6 structures in the DFT code, with a search for lower electronic states (186 atoms): 717 s on 16 vCPUs (Intel Xeon).", "HSE06-D3(BJ) single points on 6 structures in the DFT code, with a search for lower electronic states (186 atoms): 1,395 s on 16 vCPUs (AMD EPYC).", "a run of the DFT code that needed more memory (186 atoms): 2,719 s on 16 vCPUs (Intel Xeon).", "ωB97M-V single points on 6 structures in the DFT code, with a search for lower electronic states (186 atoms): 4,984 s on 32 vCPUs (Intel Xeon).", "ωB97M-V single point, with a search for lower electronic states (161 atoms): 31 s on one H200.", "rev-vdW-DF2 single points on 7 structures in the DFT code, with a search for lower electronic states (166 atoms): 1,002 s on 16 vCPUs (Intel Xeon).", "optB88-vdW single points on 7 structures in the DFT code, with a search for lower electronic states (166 atoms): 1,317 s on 16 vCPUs (Intel Xeon).", "HSE06-D3(BJ) single points on 7 structures in the DFT code, with a search for lower electronic states (166 atoms): 5,721 s on 16 vCPUs (Intel Xeon).", "ωB97M-V single points on 7 structures in the DFT code, with a search for lower electronic states (166 atoms): 7,324 s on 16 vCPUs (AMD EPYC).", "r²SCAN+rVV10 force constants by finite differences in the DFT code, 2 runs (161 to 166 atoms): 247 to 1,584 s each on 16 vCPUs (AMD EPYC, Intel Xeon).", "r²SCAN+rVV10 force constants by finite differences in the DFT code (5 atoms): 134 s on 8 vCPUs (AMD EPYC)."]}